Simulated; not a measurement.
{"formula": "KSbP2Se6", "space_group": "P2_1", "property": "orbital make-up of the electronic states", "method": {"name": "r²SCAN+rVV10, with Löwdin's projections of the states", "program": "our DFT code", "known_error": "In our tests on 61 crystals, our DFT code and VASP agreed within 0.05 eV on a centre and 1 point on a share nine times in ten, but another choice of orbitals often changes a share by 10 to 60% of itself, and typically moves a centre by 0.1 eV, or by 0.3 for an early metal's d and 0.7 for a metal's p."}, "notes": ["Our DFT code projects the states on free atoms' orbitals, made orthogonal by Löwdin's method, and our own script averages over energy, so counts and shares are approximate.", "A shell's centre is the mean energy of the middle 80% of its filled states, over all its element's atoms, and its marks are the means around their 10% and 90% points. Its count includes its share of the bonds, so a formally empty shell has one too.", "Energies are from the valence-band top, and states are counted down to −17 eV. A shell may have gaps between its marks, so its centre is a mean and needn't be a level. Weight in a distant band can pull a mark far out, and the centre too.", "The shares of the highest filled and the lowest empty state are means over any states that are degenerate with them. Those within 0.3 eV can differ, since a flatter band nearby can outweigh that state.", "The rest of the states lies in shells that aren't named, such as most elements' outer s, or in no orbital, as between the atoms. Most metals' empty p shells aren't projected on, so their neighbours' counts and shares take in part of that weight.", "These states are calculated without spin–orbit coupling, which would split Sb 5p and Se 4p.", "The remaining notes are on the crystal's structure and ground state.", "The gap in r²SCAN+rVV10 is typically 20 to 30% too narrow, by our tests."], "values": {"filled_shells": {"K 3p": {"electrons_per_atom": 6.0, "centre_eV": -12.91, "lower_mark_eV": -13.1, "upper_mark_eV": -12.6}, "Sb 5s": {"electrons_per_atom": 1.9, "centre_eV": -8.06, "lower_mark_eV": -11.8, "upper_mark_eV": -1.7}, "Sb 5p": {"electrons_per_atom": 2.4, "centre_eV": null, "lower_mark_eV": null, "upper_mark_eV": -1.4}, "P 3p": {"electrons_per_atom": 3.0, "centre_eV": null, "lower_mark_eV": null, "upper_mark_eV": -2.4}, "Se 4p": {"electrons_per_atom": 4.5, "centre_eV": -2.03, "lower_mark_eV": -5.8, "upper_mark_eV": -0.3}}, "shares_within_0.3_eV_of_the_valence_band_top_percent": {"Se 4p": 93, "Sb 5s": 2, "P 3p": 1, "Sb 5p": 1, "the rest": 3}, "shares_within_0.3_eV_of_the_conduction_band_bottom_percent": {"Se 4p": 37, "Sb 5p": 36, "P 3p": 9, "the rest": 18}, "shares_of_the_highest_filled_state_percent": {"Se 4p": 93, "P 3p": 3, "the rest": 3}, "shares_of_the_lowest_empty_state_percent": {"Sb 5p": 39, "Se 4p": 32, "P 3p": 13, "the rest": 16}}, "structure": {"cell": {"a": 6.887, "b": 7.966, "c": 10.01, "beta": 91.14}, "sites": [["K", "2a", 0.1908, 0, 0.0034], ["Sb", "2a", 0.3165, 0.7153, 0.4862], ["P", "2a", 0.1917, 0.2957, 0.323], ["P", "2a", 0.2985, 0.5069, 0.1932], ["Se", "2a", 0.0795, 0.7034, 0.7617], ["Se", "2a", 0.0854, 0.7039, 0.2268], ["Se", "2a", 0.1547, 0.4146, 0.5245], ["Se", "2a", 0.3346, 0.4134, -0.0036], ["Se", "2a", 0.417, 0.0978, 0.3225], ["Se", "2a", 0.4352, 0.0854, 0.6929]], "relaxed_in": "r²SCAN+rVV10", "starting_structure": "a measured one from the Crystallography Open Database"}, "ground_state": {"method": "r²SCAN+rVV10", "program": "our DFT code", "energy_above_hull_meV_per_atom": 0, "magnetic_order": "none"}, "notes_on_the_results": {"notes": ["Part of Sb 5p lies far down, among the s bands, which pull its lower mark down to −10.1 eV, and can pull its centre too, which comes out at −3.55 eV, so neither is given as a value.", "Part of P 3p lies far down, among the s bands, which pull its lower mark down to −13.0 eV, and can pull its centre too, which comes out at −6.17 eV, so neither is given as a value.", "The highest energy at which K 3p holds most of the states is −12.78 eV, with no empty range between that and the next filled states."]}, "run_times": {"this_property": ["Our DFT code, r²SCAN+rVV10 single point with density of states (20 atoms, 48 k-points, 336-point k-mesh for the density of states): 2.2 min on 16 vCPUs (AMD EPYC)."]}}